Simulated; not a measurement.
{"formula": "CsSc(CO3)2", "space_group": "C2/c", "property": "electric field gradients and quadrupole couplings", "method": {"name": "r²SCAN", "program": "dft", "known_error": "In our tests on 74 crystals, 83 quadrupole couplings of various elements lay typically 10% from the measured ones, and within 25% four times in five, though small ones can be far off."}, "notes": ["The gradients are for atoms at rest. Vzz is the tensor's principal value of largest size. A coupling is the size of eQVzz/h, for the isotope's tabulated quadrupole moment Q (Stone, IAEA, INDC(NDS)-0833, 2021). A site's number counts its element's sites in the structure's order.", "The remaining notes are on the crystal's structure and ground state.", "The gap in r²SCAN is typically 20 to 30% too narrow, by our tests."], "caution": "Some of these results are doubtful; see the notes after them.", "values": {"sites": {"Cs": {"Vzz_1e21_V_per_m2": 7.15, "asymmetry": 0.49, "isotope": "133Cs", "quadrupole_coupling_size_MHz": 0.593, "highest_NQR_line_MHz": 0.124}, "Sc": {"Vzz_1e21_V_per_m2": -2.41, "asymmetry": 0.19, "Vzz_axis": "towards a neighbouring O", "isotope": "45Sc", "quadrupole_coupling_size_MHz": 12.8, "highest_NQR_line_MHz": 2.74}, "C": {"Vzz_1e21_V_per_m2": 2.78, "asymmetry": 0.08}, "O1": {"Vzz_1e21_V_per_m2": 12.5, "asymmetry": 0.86, "isotope": "17O", "quadrupole_coupling_size_MHz": 7.73, "highest_NQR_line_MHz": 2.09}, "O2": {"Vzz_1e21_V_per_m2": 12.5, "asymmetry": 0.95, "isotope": "17O", "quadrupole_coupling_size_MHz": 7.73, "highest_NQR_line_MHz": 2.06}, "O3": {"Vzz_1e21_V_per_m2": 12.3, "asymmetry": 0.91, "isotope": "17O", "quadrupole_coupling_size_MHz": 7.61, "highest_NQR_line_MHz": 2.04}}}, "structure": {"cell": {"a": 8.793, "b": 9.453, "c": 7.529, "beta": 113.4}, "sites": [["Cs", "4e", 0, 0.108, 0.25], ["Sc", "4e", 0, 0.6546, 0.25], ["C", "8f", 0.2054, 0.3877, 0.202], ["O", "8f", 0.0899, 0.3439, 0.0456], ["O", "8f", 0.1582, 0.1816, 0.7222], ["O", "8f", 0.1857, 0.5008, 0.7875]], "relaxed_in": "r²SCAN", "starting_structure": "a calculated one from the Alexandria database"}, "ground_state": {"method": "r²SCAN", "program": "dft", "energy_above_hull_meV_per_atom": 20, "magnetic_order": "none"}, "notes_on_the_results": {"notes": ["Where the asymmetry is near 1, Vzz's sign and axis say little.", "The remaining notes are on the crystal's structure and ground state.", "The crystal lies 20 meV per atom above another structure of this formula, one from our own calculations in space group R-3m."]}, "run_times": {"this_property": ["r²SCAN single point with electric field gradients (20 atoms, 144 k-points): 9 s on 16 vCPUs (Intel Xeon)."]}}